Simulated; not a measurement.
{"formula": "La2Rh3ZnSi4", "space_group": "P-4m2", "property": "Bader charges", "method": {"name": "r²SCAN, with Bader's analysis of the density", "program": "our DFT code", "known_error": "In our tests on over 100 crystals, our DFT code's and VASP's mean charges of an element differed by 0.01 e in the median, and by about 0.3 e at most, in perchlorates, where our DFT code's match a calculation with all the electrons."}, "notes": ["Sites are numbered by element in the order of the structure's list, and are given only where an element's atoms differ by 0.05 e or more.", "A Bader charge is not an oxidation state: in a salt it's usually smaller, and in an alloy it also counts how the atoms share the space.", "Our own script averages the atoms' charges, and gives any maximum of the density on a bond between two like atoms of a non-metal or metalloid to those atoms.", "Electrons between the atoms, as in an electride, count as an atom's unless the density has a maximum there."], "values": {"mean_charges_e": {"La": 1.56, "Rh": -1.23, "Zn": 0.06, "Si": 0.13}, "charges_of_unlike_sites_e": {"Rh1": -0.94, "Rh2": -1.38, "Si1": 0.44, "Si2": 0.41, "Si3": -0.17}, "mean_basin_volumes_Å3": {"La": 20.2, "Rh": 20.7, "Zn": 14.4, "Si": 15.4}}, "structure": {"cell": {"a": 4.231, "c": 9.965}, "sites": [["La", "2g", 0, 0.5, 0.2533], ["Rh", "1a", 0, 0, 0], ["Rh", "2g", 0, 0.5, 0.62], ["Zn", "1b", 0.5, 0.5, 0], ["Si", "1c", 0.5, 0.5, 0.5], ["Si", "1d", 0, 0, 0.5], ["Si", "2g", 0, 0.5, 0.8638]], "relaxed_in": "r²SCAN", "starting_structure": "a calculated one from the Alexandria database"}, "ground_state": {"method": "r²SCAN", "program": "our DFT code", "energy_above_hull_meV_per_atom": 64, "magnetic_order": "none"}, "run_times": {"this_property": ["Our DFT code, r²SCAN single point with Bader charges (10 atoms, 486 k-points): 41 s on 4 vCPUs (AMD EPYC)."]}}